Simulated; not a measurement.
{"formula": "UIrGe", "space_group": "Pnma", "property": "altermagnetism and spin splitting", "method": {"name": "r²SCAN", "program": "dft", "known_error": "Its classing of a given order agreed with a second analysis for all 137 antiferromagnets in our tests, so it is as sure as the calculated order and structure."}, "notes": ["These values belong to the calculated collinear order, which may well not be the real one, and another order would have others.", "The values leave out spin–orbit coupling.", "The remaining notes are on the crystal's structure and ground state.", "A partly filled 5f shell has several states in r²SCAN, and a calculation can end in one that is up to 0.1 eV per atom above the lowest, with another gap and another ranking of the magnetic orders. In our tests, r²SCAN's volumes for metals with moments on uranium ran from 4% too small to 7% too large.", "The moments on uranium are the spins alone, without the orbital moment, which opposes the spin and is usually as large or larger. The real moments on uranium, and their order, may be quite different, and in many such metals they vanish.", "DFT can miss strong correlation in the 5f bands of uranium, so the real states at the Fermi level may be quite different.", "r²SCAN can give a metal moments that are too large, or that the real one lacks, and can choose the wrong order."], "caution": "The crystal's structure or ground state is in some doubt; see the notes after the results.", "values": {"is_altermagnet": false, "largest_spin_moment_within_a_sphere_μB": 1.94, "best_other_order_less_best_altermagnet_meV_per_magnetic_atom": -75}, "measured": ["Measured: ordered moment 0.36 μB (TiNiSi type, single crystal, for U, neutron diffraction).", "Measured: ordered moment 0.36 μB (orthorhombic TiNiSi-type, antiferromagnetic, for U, neutron diffraction)."], "structure": {"cell": {"a": 6.959, "b": 4.342, "c": 7.558}, "sites": [["U", "4c", 0.0116, 0.25, 0.2075], ["Ir", "4c", 0.2759, 0.25, 0.9118], ["Ge", "4c", 0.1803, 0.25, 0.584]], "relaxed_in": "r²SCAN", "starting_structure": "a calculated one from the Materials Project"}, "ground_state": {"method": "r²SCAN", "program": "dft", "energy_above_hull_meV_per_atom": 0, "magnetic_order": "antiferromagnetic"}, "notes_on_the_results": {"notes": ["In the calculated order, spins are opposed in all of the U–U pairs at 3.54 Å and in half at 3.82 Å. The real crystal's pattern can be another.", "It isn't an altermagnet, since a translation takes one spin's atoms to the other's, which makes the two spins' bands the same at every k-point. Of the orders that were searched, the best altermagnet lies 75 meV per U higher. That compares the best order of each sort on the structure and k-points of the search's rougher runs, and so leaves out what each gains by relaxing.", "The remaining notes are on the crystal's structure and ground state.", "Learned potentials relaxed some other structures of this formula and put them higher, and DFT didn't calculate them, so one may still be lower.", "In its magnetic order, a distortion shifts atoms by up to 0.01 Å, which is averaged out in the structure that is given."]}}